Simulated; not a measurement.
{"formula": "NaZnHf2F11", "space_group": "C2/m", "property": "relaxed structure and formation energy", "method": {"name": "r²SCAN", "program": "dft", "known_error": "On oxides and halides in our tests, it missed measured formation enthalpies by 0.07 eV per atom and volumes by 1% on average. Its competing phases and elements may have used any of our builds. Put on one zero, their energies agreed within 0.13 meV per atom in nine of ten, but about one magnetic run in fifty ended in another state."}, "notes": ["A learned potential took the relaxation's first steps, and DFT finished it. No distortion of lower symmetry was looked for, except any that an order of spins or orbitals brings, so the crystal may be unstable against one.", "The values with spin–orbit coupling rest on a further run, with no atom moved. All the others leave it out.", "The hull is built from a list of measured and predicted phases of these elements, in the same method. Most of those were relaxed by a learned potential and then loosely by DFT, which in a few left the potential's cell as it was.", "In our tests the cohesive energies of 22 transition metals missed by 0.4 eV per atom on average, and a compound carries its elements' errors in proportion.", "A label such as F1 counts that element's sites, in the structure's order.", "The formation energy is relative to bcc Na, hcp Zn, hcp Hf and F₂ molecules.", "Our list of phases has no other structure of this formula, so none was compared.", "The gap of a halide in r²SCAN is typically 25 to 35% too narrow, by our tests."], "structure": {"cell": {"a": 9.076, "b": 6.696, "c": 7.715, "beta": 116.21}, "sites": [["Na", "2a", 0, 0, 0], ["Zn", "2c", 0, 0, 0.5], ["Hf", "4i", 0.4936, 0, 0.764], ["F", "2d", 0, 0.5, 0.5], ["F", "4g", 0, 0.3288, 0], ["F", "4i", 0.2466, 0, 0.651], ["F", "4i", 0.2675, 0, 0.1079], ["F", "8j", 0.0171, 0.2053, 0.3128]], "relaxed_in": "r²SCAN", "before_relaxation": {"source": "a calculated one from the Open Quantum Materials Database", "space_group": "C2/m", "cell": {"a": 8.905, "b": 6.545, "c": 7.612, "beta": 116.39}, "sites": [["Na", "2a", 0, 0, 0], ["Zn", "2c", 0, 0, 0.5], ["Hf", "4i", 0.496, 0, 0.7666], ["F", "2d", 0, 0.5, 0.5], ["F", "4g", 0, 0.326, 0], ["F", "4i", 0.2476, 0, 0.6571], ["F", "4i", 0.2613, 0, 0.1019], ["F", "8j", 0.0198, 0.2005, 0.3092]]}}, "values": {"formation_energy_eV_per_atom": -3.66, "energy_above_hull_meV_per_atom": 0, "cohesive_energy_eV_per_atom": 5.32, "band_gap_eV": 7.16, "gap_is_direct": false, "least_direct_gap_eV": 7.17, "density_g_per_cm3": 5.17, "volume_Å3_per_atom": 14.02, "magnetic_order": "none", "formation_energy_with_spin_orbit_eV_per_atom": -3.658, "band_gap_with_spin_orbit_eV": 7.14, "least_direct_gap_with_spin_orbit_eV": 7.16, "dimensions_of_bonding": 3, "is_polar": false, "nearest_neighbours_Å": {"Hf–F": 1.95, "Zn–F": 2.02, "Na–F": 2.19}, "neighbours": {"Na": "8 F (2 at 2.19, 2 at 2.20 and 4 at 2.72 Å) [distorted NaF₈ hexagonal bipyramid]", "Zn": "6 F (2 at 2.02 and 4 at 2.05 Å) [ZnF₆ octahedron, angles 84 to 96°]", "Hf": "7 F at 1.95 to 2.13 Å [HfF₇ pentagonal bipyramid]", "F1": "2 Hf at 2.06 Å (180° apart)", "F2": "2 Hf at 2.13 Å and 1 Na at 2.20 Å", "F3": "1 Hf at 2.01 Å and 1 Zn at 2.02 Å (Hf–F–Zn 172°)", "F4": "1 Hf at 1.95 Å and 1 Na at 2.19 Å", "F5": "1 Zn at 2.05 Å, 1 Hf at 2.05 Å (Zn–F–Hf 147°) and 1 Na at 2.72 Å"}, "shortest_distances_of_other_pairs_Å": {"Hf–Hf": 3.59, "Na–Hf": 3.8, "Na–Zn": 3.86, "Zn–Hf": 3.93}, "lowest_mixture_of_other_formulas": [{"formula": "Na7Hf6F31", "space_group": "R3", "share_of_atoms": 0.419, "formation_energy_eV_per_atom": -3.794, "structure_is_by_analogy": true}, {"formula": "HfF4", "space_group": "P4_2/m", "share_of_atoms": 0.381, "formation_energy_eV_per_atom": -4.076, "structure_is_by_analogy": true}, {"formula": "ZnF2", "space_group": "P4_2/mnm", "share_of_atoms": 0.2, "formation_energy_eV_per_atom": -2.591, "structure_is_from": "the Materials Project"}], "energy_above_that_mixture_meV_per_atom": 0}, "notes_on_the_results": {"notes": ["Through its 8 F, Na shares edges with 2 Zn and 4 Hf, and corners with 2 Hf. Through its 6 F, Zn shares edges with 2 Na, and corners with 6 Hf. Through its 7 F, Hf shares edges with 2 Na and 1 Hf, and corners with 1 Na, 3 Zn and 1 Hf.", "The HfF₄ in the mixture lies 6 meV per atom below a measured form, which is in space group C2/c (COD 1539700).", "No moments survive from a start with parallel spins.", "The band gap is indirect, from the zone-boundary point k = (1, 0, −0.5) to Γ. The least direct gap lies at Γ. Here k is in the reciprocal axes of the conventional cell."]}, "run_times": {"relaxation_and_ground_state": ["The learned potential PET-MAD, first guess at the structure, which DFT may not use (15 atoms): 16 s on 4 vCPUs (AMD EPYC).", "r²SCAN single point, 2 runs (15 atoms): 5 s (32 k-points) and 9 s (48 k-points, spin-polarised) on 4 vCPUs (AMD EPYC).", "r²SCAN single point (15 atoms, 192 k-points): 12 s on 16 vCPUs (Intel Xeon).", "r²SCAN relaxation (15 atoms, 48 k-points, 5 steps): 14 s on 16 vCPUs (Intel Xeon).", "r²SCAN single point with band energies (15 atoms, 48 k-points, bands at 101 k-points): 10 s on 16 vCPUs (Intel Xeon).", "r²SCAN single point with band energies (15 atoms, 48 k-points, bands at 37 k-points): 8 s on 4 vCPUs (AMD EPYC).", "r²SCAN+SOC single point with band energies (15 atoms, 32 k-points, bands at 10 k-points): 11 s on 16 vCPUs (Intel Xeon).", "Together these used 15 vCPU-minutes."]}}